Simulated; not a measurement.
{"formula": "LuH2", "space_group": "Fm-3m", "property": "relaxed structure and ground state", "method": {"name": "vdW-DF-cx", "program": "VASP 6.6.1", "in_general": "The crystal is relaxed with density functional theory in VASP, a plane-wave PAW code, using vdW-DF-cx, a nonlocal van der Waals functional, with spin. DFT starts from a learned potential's guess (PET-MAD or PET-OMat) where that lies near the starting structure, and from the starting structure too where the guess goes far. A few collinear magnetic orders are tried wherever a moment survives, and the relaxation keeps the starting symmetry unless such an order lowers it. All this is at 0 K, for perfectly ordered crystals, without zero-point energy, spin–orbit coupling or a Hubbard U. VASP gives the energies, forces and stresses, and our own optimiser moves the atoms and the cell, with the stress corrected for the finite cutoff."}, "structure": {"cell": {"a": 4.973}, "sites": [["Lu", "4a", 0, 0, 0], ["H", "8c", 0.25, 0.25, 0.25]], "relaxed_in": "vdW-DF-cx", "starting_structure": "a measured one from the Crystallography Open Database", "before_relaxation": {"space_group": "Fm-3m", "cell": {"a": 5.033}, "sites": [["Lu", "4a", 0, 0, 0], ["H", "8c", 0.25, 0.25, 0.25]]}}, "values": {"volume_Å3_per_atom": 10.25, "density_g_per_cm3": 9.56, "formation_energy_eV_per_atom": -0.712, "band_gap_eV": 0.0, "magnetic_order": "none"}, "measured": ["Measured at an unlisted temperature: a = 5.033 Å (Wyckoff, Crystal Structures, volume 1, 1963; COD 9009021). The relaxed volume is 3.5% smaller."], "notes_on_the_results": {"notes": ["Relaxed LuH₂: space group Fm-3m, 3 atoms in the primitive cell, 10.25 Å³ per atom, 9.56 g/cm³", "Neighbours: Lu has 8 H at 2.15 Å and 12 Lu at 3.52 Å [LuH₈ cube]. H has 4 Lu at 2.15 Å.", "Formation energy: −0.712 eV per atom, from hcp Lu (space group P6_3/mmc) and H₂ molecules.", "Magnetism: no moments. No lower state came from starting with parallel spins.", "Band gap (vdW-DF-cx): none, so it is a metal. The density of states at the Fermi level, averaged over about 0.1 eV, is 0.19 per eV per atom."]}, "run_times": {"this_calculation": ["VASP, vdW-DF-cx single point, 3 runs (3 atoms, light settings): from 13 s (9×9×9 k-mesh, spin-polarised) to 21 s (5×5×5 k-mesh, spin-polarised) on 16 vCPUs (AMD EPYC), summing to 54 s.", "The learned potential PET-OMat, finite-difference Hessian to precondition DFT's relaxation, 2 runs (3 atoms): 7 s each on 4 vCPUs (Intel Xeon).", "VASP, vdW-DF-cx relaxation, 2 runs (3 atoms, 3 steps): 42 s (9×9×9 k-mesh) and 56 s (15×15×15 k-mesh) on 16 vCPUs (AMD EPYC).", "VASP, vdW-DF-cx single point with band energies (3 atoms, 11×11×11 k-mesh, bands at 132 k-points): 20 s on 16 vCPUs (Intel Xeon).", "Together these used 47 vCPU-minutes."]}}